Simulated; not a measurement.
{"formula": "NdMn6Ge6", "space_group": "P6/mmm", "property": "plasma frequency and Fermi velocity", "method": {"name": "r²SCAN", "program": "Our DFT code and BoltzTraP2 26.3.1", "known_error": "In our tests on 28 metals, its plasma frequencies missed the measured ones by 13% in the median and were mostly too high, most of all in the magnets Fe and FeSn, at 1.7 and 2.6 times the measured."}, "notes": ["BoltzTraP2 interpolated the bands from 144 irreducible k-points. The sums over the Fermi surface are at 300 K, without spin–orbit coupling. The plasma frequency is Drude's, unscreened. All electrons are taken to have one mean free path λ, which isn't calculated. Correlations that make electrons heavier are left out.", "These are the figures of the magnetic order that is given, and can change much with that order.", "The remaining notes are on the crystal's structure and ground state.", "Nd is calculated as trivalent, with its 4f electrons held in the core, so their moment and levels are left out. Its PAW file is pslibrary's, regenerated with an added f projector that was set by agreement with VASP.", "r²SCAN can give a metal moments that are too large, or that the real one lacks, and can choose the wrong order."], "caution": "The crystal's structure or ground state is in some doubt; see the notes after the results.", "values": {"plasma_frequency_eV": 1.96, "rms_fermi_velocity_1e5_m_per_s": 2.71, "resistivity_times_mean_free_path_1e-16_ohm_m2": 37.4, "lowest_plasma_frequency_eV": 1.23, "highest_plasma_frequency_eV": 2.24, "resistivity_times_mean_free_path_along_best_axis_1e-16_ohm_m2": 29.7, "resistivity_times_mean_free_path_along_worst_axis_1e-16_ohm_m2": 78.3}, "structure": {"cell": {"a": 5.229, "c": 8.199}, "sites": [["Nd", "1a", 0, 0, 0], ["Mn", "6i", 0.5, 0, 0.2532], ["Ge", "2c", "1/3", "2/3", 0], ["Ge", "2d", "1/3", "2/3", 0.5], ["Ge", "2e", 0, 0, 0.3476]], "relaxed_in": "r²SCAN", "starting_structure": "a calculated one from the Materials Project"}, "ground_state": {"method": "r²SCAN", "program": "our DFT code", "energy_above_hull_meV_per_atom": 90, "magnetic_order_without_4f_moments": "antiferromagnetic", "kind_of_order_is_decided_in_this_method": false}, "notes_on_the_results": {"notes": ["The plasma frequency is 2.24 eV in the ab plane and 1.23 along c, with a root mean square of 1.96. On their own k-mesh, these sums have 0.30 states per eV and atom at the Fermi level.", "The resistivity times λ is 29.7 × 10⁻¹⁶ Ω m² in the ab plane and 78.3 along c, with a harmonic mean of 37.4.", "The remaining notes are on the crystal's structure and ground state.", "The magnetic order is undecided, since the lowest states are too close to rank with confidence."]}, "run_times": {"this_property": ["Our DFT code, r²SCAN single point with band energies, 5 runs (26 atoms, 300 k-points, spin-polarised): from 41 s (bands at 24 k-points) to 3.2 min (bands at 320 k-points) on 16 vCPUs (AMD EPYC), summing to 10 min.", "BoltzTraP2, band interpolation and Boltzmann transport, 3 runs (26 atoms): from 4 s (20 bands, 24 irreducible k-points) to 5 s (20 bands, 144 irreducible k-points) on 4 vCPUs (AMD EPYC), summing to 13 s.", "Together these used 2.8 vCPU-hours."]}}